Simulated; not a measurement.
{"series": "Guests in place of Si at the (211) twin boundary of MoSi2 (C11b)", "what_changes": "the guest", "about": "These values are gathered from the members' own records, and the series may have further members that aren't given here. A pair of members is compared in the methods that have both. The methods disagree on it if two put it in opposite orders, each by more than any stated margin, and it's otherwise too close to tell if one is within that margin. Signs are counted likewise. A percentage is null where the mean size is within the margin. Agreement between methods doesn't show that they're right.", "quantities": [{"quantity": "segregation energy, in eV: the guest's lowest form at the boundary less its lowest in the bulk, so negative where it's bound", "methods_and_checks": [{"for": ["B in place of Si", "Al in place of Si", "P in place of Si", "S in place of Si", "Cl in place of Si", "Ti in place of Si", "Cu in place of Si", "As in place of Si", "Mo in place of Si", "Ru in place of Si", "Sb in place of Si", "Ta in place of Si", "W in place of Si"], "about": "r²SCAN relaxations, from a learned potential's search, with the other methods as single points on those structures, scaled to their own lattices. They're at 0 K, with one guest in a small periodic cell. A guest is kept to its named sort of site, in the bulk too, though it may prefer another. In our tests on 6 cases in conducting compounds, twice the area moved the lowest segregation energy by 0.03 eV on average (3% of the mean size, and at most 0.05 eV), and the change in the work of separation by 0.02 eV on average (2% of the mean size, and at most 0.03 eV). Harder searches on other potentials found a form over 0.05 eV lower, in the bulk or at the boundary, in 1 of 20 random cases, and on the faces in 1 of 20. The wider cells were of NiAl, RuAl and TiN, the searches were in those, ZrN and TaN, and neither had a silicide or an antisite. The perfect crystal's energy, from which a segregation energy counts, is corrected to a cell of 432 sites, by a method's own change there, or else by that of r²SCAN (or RPBE, for RPBE+D4). In MoSi2 and WSi2 a defect's energy can converge slowly with the cell's size. So a weak binding's sign may differ at a lower coverage. Too few measurements could be compared to pass or fail our segregation energies in conducting compounds. Against the only one, a loosely measured free energy in NiAl, r²SCAN bound the guest too strongly, by 438% of the measured size."}, {"for": ["Mn in place of Si", "Co in place of Si"], "about": "r²SCAN relaxations, from a learned potential's search, with the other methods as single points on those structures, scaled to their own lattices. They're at 0 K, with one guest in a small periodic cell. A guest is kept to its named sort of site, in the bulk too, though it may prefer another. In our tests on 6 cases in conducting compounds, twice the area moved the lowest segregation energy by 0.03 eV on average (3% of the mean size, and at most 0.05 eV), and the change in the work of separation by 0.02 eV on average (2% of the mean size, and at most 0.03 eV). Harder searches on other potentials found a form over 0.05 eV lower, in the bulk or at the boundary, in 1 of 20 random cases, and on the faces in 1 of 20. The wider cells were of NiAl, RuAl and TiN, the searches were in those, ZrN and TaN, and neither had a silicide or an antisite. The perfect crystal's energy, from which a segregation energy counts, is corrected to a cell of 432 sites, by a method's own change there, or else by that of r²SCAN (or RPBE, for RPBE+D4). In MoSi2 and WSi2 a defect's energy can converge slowly with the cell's size. So a weak binding's sign may differ at a lower coverage. Too few measurements could be compared to pass or fail our segregation energies in conducting compounds. Against the only one, a loosely measured free energy in NiAl, r²SCAN bound the guest too strongly, by 438% of the measured size."}], "members": [{"member": "B in place of Si", "r²SCAN": -1.04, "PBEsol": -1.03, "RPBE": -0.97}, {"member": "Al in place of Si", "r²SCAN": -0.62, "PBEsol": -0.59, "RPBE": -0.55}, {"member": "P in place of Si", "r²SCAN": -0.35, "PBEsol": -0.34, "RPBE": -0.36}, {"member": "S in place of Si", "r²SCAN": -1.05, "PBEsol": -0.98, "RPBE": -1.0}, {"member": "Cl in place of Si", "r²SCAN": -1.79, "PBEsol": -1.53, "RPBE": -1.59}, {"member": "Ti in place of Si", "r²SCAN": -2.22, "PBEsol": -2.13, "RPBE": -2.04}, {"member": "Mn in place of Si", "r²SCAN": -1.44, "PBEsol": -1.41, "RPBE": -1.34}, {"member": "Co in place of Si", "r²SCAN": -2.0, "PBEsol": -2.43, "RPBE": -2.15}, {"member": "Cu in place of Si", "r²SCAN": -0.71, "PBEsol": -0.61, "RPBE": -0.63}, {"member": "As in place of Si", "r²SCAN": -0.44, "PBEsol": -0.45, "RPBE": -0.52}, {"member": "Mo in place of Si", "r²SCAN": -3.07, "PBEsol": -3.05, "RPBE": -2.91}, {"member": "Ru in place of Si", "note": "In the perfect crystal's larger cell, r²SCAN's final single point has forces of up to 0.28 eV/Å, so that form may lie somewhat lower.", "r²SCAN": -2.83, "PBEsol": -2.63, "RPBE": -2.56}, {"member": "Sb in place of Si", "r²SCAN": -0.99, "PBEsol": -1.01, "RPBE": -1.03}, {"member": "Ta in place of Si", "r²SCAN": -2.73, "PBEsol": -2.66, "RPBE": -2.53}, {"member": "W in place of Si", "r²SCAN": -2.92, "PBEsol": -2.83, "RPBE": -2.71}], "agreement": {"margin": 0.05, "PBEsol against r²SCAN": {"on_each_member's_sign": {"agree": 15, "disagree": 0}, "on_each_pair's_order": {"agree": 99, "disagree": 1, "too_close_to_tell": 5}, "mean_difference": 0.0347, "mean_absolute_difference_as_percent_of_the_mean_size": 6.0, "mean_absolute_difference_in_changes_between_members_as_percent_of_their_mean_size": 12.5}, "RPBE against r²SCAN": {"on_each_member's_sign": {"agree": 15, "disagree": 0}, "on_each_pair's_order": {"agree": 99, "disagree": 1, "too_close_to_tell": 5}, "mean_difference": 0.0873, "mean_absolute_difference_as_percent_of_the_mean_size": 7.7, "mean_absolute_difference_in_changes_between_members_as_percent_of_their_mean_size": 12.3}}}, {"quantity": "change in the ideal work of separation, in eV for each guest, when the boundary is parted into two free faces, with the guest in its lowest form on or just under either face", "methods_and_checks": [{"for": ["B in place of Si", "Al in place of Si", "P in place of Si", "S in place of Si", "Cl in place of Si", "Ti in place of Si", "Cu in place of Si", "As in place of Si", "Mo in place of Si", "Ru in place of Si", "Sb in place of Si", "Ta in place of Si", "W in place of Si"], "about": "r²SCAN relaxations, from a learned potential's search, with the other methods as single points on those structures, scaled to their own lattices. They're at 0 K, with one guest in a small periodic cell. A guest is kept to its named sort of site, in the bulk too, though it may prefer another. In our tests on 6 cases in conducting compounds, twice the area moved the lowest segregation energy by 0.03 eV on average (3% of the mean size, and at most 0.05 eV), and the change in the work of separation by 0.02 eV on average (2% of the mean size, and at most 0.03 eV). Harder searches on other potentials found a form over 0.05 eV lower, in the bulk or at the boundary, in 1 of 20 random cases, and on the faces in 1 of 20. The wider cells were of NiAl, RuAl and TiN, the searches were in those, ZrN and TaN, and neither had a silicide or an antisite. Too few measurements could be compared to pass or fail our changes to cohesion in conducting compounds. r²SCAN had the right sign for 0 of 2 guests that mechanical tests find to strengthen NiAl's boundaries, or for 2 of 2 with the guest left where the cut finds it. No other compound was checked."}, {"for": ["Mn in place of Si", "Co in place of Si"], "about": "r²SCAN relaxations, from a learned potential's search, with the other methods as single points on those structures, scaled to their own lattices. They're at 0 K, with one guest in a small periodic cell. A guest is kept to its named sort of site, in the bulk too, though it may prefer another. In our tests on 6 cases in conducting compounds, twice the area moved the lowest segregation energy by 0.03 eV on average (3% of the mean size, and at most 0.05 eV), and the change in the work of separation by 0.02 eV on average (2% of the mean size, and at most 0.03 eV). Harder searches on other potentials found a form over 0.05 eV lower, in the bulk or at the boundary, in 1 of 20 random cases, and on the faces in 1 of 20. The wider cells were of NiAl, RuAl and TiN, the searches were in those, ZrN and TaN, and neither had a silicide or an antisite. Too few measurements could be compared to pass or fail our changes to cohesion in conducting compounds. r²SCAN had the right sign for 0 of 2 guests that mechanical tests find to strengthen NiAl's boundaries, or for 2 of 2 with the guest left where the cut finds it. No other compound was checked."}], "members": [{"member": "B in place of Si", "r²SCAN": 0.41, "PBEsol": 0.56, "RPBE": 0.48}, {"member": "Al in place of Si", "r²SCAN": 0.66, "PBEsol": 0.57, "RPBE": 0.58}, {"member": "P in place of Si", "r²SCAN": -0.84, "PBEsol": -0.7, "RPBE": -0.75}, {"member": "S in place of Si", "r²SCAN": -1.71, "PBEsol": -1.51, "RPBE": -1.64}, {"member": "Cl in place of Si", "r²SCAN": -3.69, "PBEsol": -3.28, "RPBE": -3.51}, {"member": "Ti in place of Si", "r²SCAN": 1.03, "PBEsol": 0.91, "RPBE": 0.86}, {"member": "Mn in place of Si", "r²SCAN": 0.54, "PBEsol": 0.44, "RPBE": 0.41}, {"member": "Co in place of Si", "r²SCAN": 0.94, "PBEsol": 1.21, "RPBE": 1.02}, {"member": "Cu in place of Si"}, {"member": "As in place of Si", "r²SCAN": -1.38, "PBEsol": -1.19, "RPBE": -1.2}, {"member": "Mo in place of Si", "r²SCAN": 0.31, "PBEsol": 0.28, "RPBE": 0.26}, {"member": "Ru in place of Si", "note": "In the perfect crystal's larger cell, r²SCAN's final single point has forces of up to 0.28 eV/Å, so that form may lie somewhat lower.", "r²SCAN": -0.11, "PBEsol": -0.16, "RPBE": -0.13}, {"member": "Sb in place of Si", "r²SCAN": -2.02, "PBEsol": -1.8, "RPBE": -1.83}, {"member": "Ta in place of Si", "r²SCAN": 0.81, "PBEsol": 0.72, "RPBE": 0.69}, {"member": "W in place of Si", "r²SCAN": 0.49, "PBEsol": 0.44, "RPBE": 0.42}]}]}